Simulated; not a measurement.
{"formula": "Y3Pt2Ga4", "space_group": "C2/m", "property": "optical response and colour of a metal", "method": {"name": "r²SCAN", "program": "dft", "known_error": "In our tests on 21 metals, its reflectance near 633 nm missed the measured one by 4 percentage points in the median, but by 19 to 28 in copper, TiN and AuAl₂, and in an earlier test by 38 in VN."}, "notes": ["The spectrum is that of independent particles, without local fields or spin–orbit coupling. The free electrons' damping isn't calculated, but taken as 0.1 eV. The transitions between bands are smeared by 0.1 eV, and their lifetimes, which would smooth peaks and dips, are left out.", "A reflectance is a flat surface's at normal incidence, and the colour is that of its mirror reflection in daylight. They and ε are means over polarisations. The film is free-standing and has that mean ε, and the sunlight is AM1.5G. The sphere is far smaller than the wavelength, and a value for a range is a mean over photon energy. The dip is the lowest clear local minimum from 390 to 750 nm, and its place is only rough.", "The lowest plasmon is taken as the first energy at which ε₁ rises through zero with an ε₂ under 2, or under 5 if that zero is sharp. The strongest peak of energy loss can lie far higher. Over 8 eV ε₁ often grazes zero, so the plasmon can be many eV wide, and another zero could have counted. Its energy hasn't been tested against measurement."], "structure": {"cell": {"a": 10.618, "b": 4.355, "c": 8.442, "beta": 112.46}, "sites": [["Y", "2a", 0, 0, 0], ["Y", "4i", 0.32, 0, 0.3574], ["Pt", "4i", 0.3995, 0, 0.7307], ["Ga", "4i", 0.019, 0, 0.3574], ["Ga", "4i", 0.2562, 0, 0.9159]], "relaxed_in": "r²SCAN", "starting_structure": "a calculated one from the Alexandria database"}, "values": {"unscreened_plasma_energy_of_free_electrons_eV": 3.03, "least_unscreened_plasma_energy_over_polarisations_eV": 2.26, "polarisation_of_plasmon_and_onset": "in the direction in which the crystal conducts best", "lowest_plasmon_eV": 14.04, "interband_onset_eV": null, "reflectance_percent": {"450 nm": 48, "550 nm": 53, "633 nm": 58, "650 nm": 58}, "permittivity_at_633_nm": {"ε1": -3.8, "ε2": 19}, "dip_in_reflectance": {"wavelength_nm": 390, "reflectance_percent": 41}, "interband_ε2": {"0.5 eV": 57, "0.75 eV": 40, "1 eV": 40, "1.25 eV": 41, "1.5 eV": 30, "2 eV": 18, "3 eV": 11, "5 eV": 8.5}, "plasmonic_quality_−ε1/ε2_at_633_nm": 0.2, "colour_CIELAB": {"L*": 78, "a*": 1, "b*": 6, "C*": 6}, "sunlight_absorbed_by_an_opaque_piece_percent": 42, "daylight_through_a_10_nm_film_percent": 28, "width_of_hyperbolic_range_eV": 0.0, "absorption_of_a_small_sphere_in_water_um2_per_um3": {"400 to 700 nm": 19, "700 to 1350 nm": 4.4}, "mean_interband_ε2_from_800_to_2500_nm": 40}, "ground_state": {"method": "r²SCAN", "program": "dft", "energy_above_hull_meV_per_atom": 20, "magnetic_order": "none"}, "notes_on_the_results": {"notes": ["The free electrons' plasma energy is 3.03 eV (3.8 along b, 2.8 at 20° from a and 2.3 at 43° from c). The plasmon is given for light polarised in the direction in which the crystal conducts best. That polarisation's ε₁ first rises through zero at 0.86 eV, but with an ε₂ of 34 that is too damped to count as a plasmon. The lowest zero that is sharp, or has little loss, is the plasmon at 14.04 eV.", "For light polarised in the direction in which the crystal conducts best, the ε₂ of the transitions between bands is already over 1 at 0.3 eV, the lowest energy that is looked at, so no onset is given. A clear window, in which it stays under 1 just above the plasmon, is looked for only where the plasmon lies under 5 eV.", "At 633 nm, by axis, ε is −7.4 + 18i at 40° from a, −6.6 + 19i along b and 2.5 + 20i at 18° from c. Depending on the polarisation, the reflectance runs from 52 to 61%, a contrast of 9 points.", "The absorption of a small sphere of it in water has no strong, clear peak between 0.5 and 5 eV, but rises to 62 μm² per μm³ by 5 eV. The sphere's plasmon needs ε₁ near −3.5 and a small ε₂.", "From 1.63 eV to 3.01 eV, ε₁ is negative for one polarisation and positive for another, and that is the widest of several such stretches. But to count as hyperbolic it has to be larger in size than ε₂ in both, and no such range is 0.05 eV wide. Within that stretch it comes nearest at 2.56 eV, where ε is −4.3 + 12i at 48° from a and 3.7 + 15i at 26° from c."]}, "run_times": {"this_property": ["r²SCAN single point with independent-particle optics (9 atoms, 375 k-points, 139 bands, k·p interpolation between the k-points): 50 s on 16 vCPUs (AMD EPYC)."]}}